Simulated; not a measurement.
{"fragment": "CF3C(O)CC(CF)O", "formula": "C5O2F4", "face": "θ-CuAl₂(101)", "about": "Part of a network of reactions for the thermal atomic layer deposition of CuAl2 on itself. The slab was cut from the crystal at rev-vdW-DF2's lattice (a = 6.044, c = 4.870 Å), and is 6.3 Å thick, with its lowest 42% of atoms held and Al and Cu outermost. In rev-vdW-DF2 its surface energy is 20% above that of the lowest face that was tried, (001), at chemical potentials midway between those of the film's equilibria with its two neighbouring solids. In rev-vdW-DF2's tests of this slab with Cl, CO and an adatom, a finer k-mesh than the energies' moved an energy of adsorption by up to 0.03 eV (2.5%), a wider cell (where the site was the same) by 0.01 eV (1.1%), and more held layers by 0.11 eV (10.4%), where the percentages are of those energies' mean size. By rev-vdW-DF2's static energies this ending would take up more Al even at the film's Al-poor limit, so a lone fragment here binds to a face that would probably be partly covered. The film is taken to be this form of the crystal, though it may grow in another, or be amorphous.", "method": "Plane-wave PAW DFT. rev-vdW-DF2 made the structures and vibrations, from starts that learned potentials proposed, and r²SCAN+rVV10, optB88-vdW and RPBE are single points on those structures. optB88-vdW is close kin to rev-vdW-DF2, so their agreement shows little, and RPBE has no dispersion, so it binds large fragments too weakly. A star marks what is adsorbed. Each fragment is alone in its cell on a clean face, where a film that grows is crowded and rough. Energies are electronic, with no zero-point energy unless they say so. The slab is Al64Cu32, with its lowest 40 atoms held, in a cell of 1.88 nm² by 22.5 Å, with a dipole correction. Its k-mesh is 2×2 shifted for structures and 2×2 shifted for energies, which are extrapolated from a Gaussian smearing of 0.2 eV. Each energy had a search for lower electronic states. rev-vdW-DF2's also tested for a magnet, and the other methods have spin only where it found one. Free molecules and solids were relaxed in rev-vdW-DF2 too, in cells and meshes of their own, and each method has one cutoff for them and the slab. Atoms count as bonded within 1.22 times the sum of their covalent radii plus 0.1 Å, and hollows of different stacking aren't told apart. Wavenumbers are with the slab held still, so by the reduced mass the stretch of a bond to one of its atoms is too low, by up to about half where that atom is much the lighter.", "search": "The learned potential PET-MAD relaxed 112 starts, which were made by docking it at random sites. It then tried 96 changes to the lowest. Another learned potential relaxed 144 more starts. DFT relaxed 4 of the proposed structures.", "known_errors": ["Against 9 binding energies of H, O and small molecules on Ru, Rh and Ir, derived from measurements, the mean absolute error was 0.33 eV (29% of the mean size) in rev-vdW-DF2, 0.49 (43%) in r²SCAN+rVV10, 0.33 (29%) in optB88-vdW and 0.29 (25%) in RPBE. In rev-vdW-DF2, all of them were too strong. RPBE's error is mostly that of NH₃ and two alkanes, which it binds too weakly or not at all. In rev-vdW-DF2, 7 differences between them of over 0.2 eV (0.61 on average) were 25% off, and 100% had the right sign. So rev-vdW-DF2 missed our pass mark (0.2 eV and 25%, with differences under 50% off and 85% right in sign). Trends between faces are barely tested. No measured case had a halogen, a precursor or a large ligand, or was on Mo or a compound.", "A random 75 early fragments were searched again, about three times as hard and from another seed. In rev-vdW-DF2 that found a state over 0.1 eV lower (3% of a mean formation energy) in 6 of them, by at most 0.8 eV. The larger ones among them had had about 50 to 65 starts on PET-MAD, where later ones have 112."], "first_starts_that_became_something_else_on_PET-MAD": {"CC(O)CC(CF3)O* + F*": 14, "CF2C(O)CC(CF)O* + F*": 4, "cyclo[C(C(CF3)(O))C(O)C]* + F*": 2, "CFCCC(CF3)O* + O*": 2, "others": 9}, "formation_energy_eV": {"reaction": "2 H2O(g) + 5 CH4(g) + 4 HF(g) → CF3C(O)CC(CF)O* + 14 H2(g)", "rev-vdW-DF2": 8.52, "r²SCAN+rVV10": 9.34, "optB88-vdW": 8.06, "RPBE": 11.22, "range": "3.16 eV, 34% of their mean size (1.28 eV without RPBE)", "signs": "agree"}, "in_rev-vdW-DF2": {"bonded": "O to 1 Al (×2); C to 1 Al; F to 1 Al; C to 1 Al and 1 Cu", "bonds_to_the_slab_Å": {"O1–Al(s)": [1.82], "C3–Al(s)": [1.95], "F4–Al(s)": [2.25], "C5–Cu(s)": [2.1], "C5–Al(s)": [2.13], "O7–Al(s)": [1.8]}, "own_bonds_Å": {"O1–C2": 1.35, "C2–C3": 1.37, "C3–F4": 1.44, "C2–C5": 1.49, "C5–C6": 1.38, "C6–O7": 1.32, "C6–C8": 1.54, "C8–F9": 1.36, "C8–F10": 1.35, "C8–F11": 1.35}, "bader_charge_e": -3.05, "bader_charges_e": {"O1": -1.31, "C2": 0.6, "C3": -0.27, "F4": -0.7, "C5": -0.6, "C6": 0.66, "O7": -1.34, "C8": 1.77, "F9": -0.62, "F10": -0.62, "F11": -0.63}, "work_function_eV": {"clean": 4.58, "with_it": 5.04}, "d_band_centre_of_the_bonded_atoms_when_clean_eV": -3.3, "largest_move_of_a_slab_atom_Å": 0.51, "poses_and_their_eV_above_it_on_the_structures_mesh": [["O to 1 Al (×2); C to 1 Al; F to 1 Al; C to 1 Al and 1 Cu", 0.0], ["O to 1 Al (×2); C to 1 Cu; C to 1 Al and 1 Cu; C to 1 Al", 0.38], ["O to 1 Al (×2); C to 1 Cu; C to 1 Al and 1 Cu; F to 1 Al; C to 1 Al", 0.39]], "structure_Å": "O1 0.00 0.00 1.76; C2 -1.31 -0.10 1.49; C3 -1.97 -1.28 1.30; F4 -1.16 -2.46 1.50; C5 -2.07 1.13 1.11; C6 -2.16 2.24 1.92; O7 -2.69 3.40 1.56; C8 -1.59 2.32 3.34; F9 -0.34 2.87 3.31; F10 -2.36 3.11 4.13; F11 -1.50 1.12 3.94; Al(s) 1.12 0.39 0.38; Al(s) -3.37 -1.33 -0.06; Al(s) -0.70 -3.40 -0.49; Al(s) -1.12 1.53 -0.75; Cu(s) -3.62 1.13 -0.30; Al(s) -3.37 3.88 -0.03"}, "run_times": ["a search for a fragment's poses with the learned potential PET-MAD (107 atoms): 935 s on 16 vCPUs (AMD EPYC).", "relaxations with a learned potential, and not DFT (107 atoms): 23 s on one shared H100.", "rev-vdW-DF2 relaxation of a slab, 5 runs (96 to 107 atoms): 142 to 274 s each on 16 vCPUs (AMD EPYC, Intel Xeon).", "rev-vdW-DF2 single point on a slab, with a search for lower electronic states, 3 runs (96 to 107 atoms): 22 to 262 s each on 16 vCPUs (AMD EPYC, Intel Xeon).", "r²SCAN+rVV10 single point on a slab, with a search for lower electronic states, 2 runs (96 to 107 atoms): 81 to 137 s each on 16 vCPUs (AMD EPYC).", "optB88-vdW single point on a slab, with a search for lower electronic states, 2 runs (96 to 107 atoms): 64 to 72 s each on 16 vCPUs (Intel Xeon).", "RPBE single point on a slab, with a search for lower electronic states, 2 runs (96 to 107 atoms): 20 to 30 s each on 16 vCPUs (AMD EPYC).", "rev-vdW-DF2 force constants of an adsorbate by finite differences in the DFT code, 2 runs (107 atoms): 826 to 1,945 s each on 16 vCPUs (AMD EPYC, Intel Xeon)."]}